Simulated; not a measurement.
{"formula": "Na2Li3CoO4", "space_group": "Pnnm", "property": "altermagnetism and spin splitting", "method": {"name": "r²SCAN+U (U = 2.3 eV on Co)", "program": "dft", "known_error": "Its classing of a given order agreed with a second analysis for all 137 antiferromagnets in our tests, so it is as sure as the calculated order and structure."}, "notes": ["The remaining notes are on the crystal's structure and ground state.", "In our tests on oxides, the gap in r²SCAN with a U missed measured ones by 0.5 eV on average, and was about as often too wide as too narrow.", "r²SCAN+U can choose the wrong magnetic order, or give one to a crystal that really has none."], "structure": {"cell": {"a": 7.913, "b": 8.1, "c": 6.524}, "sites": [["Na", "4e", 0, 0, 0.2423], ["Na", "4g", 0.2589, 0.2451, 0], ["Li", "4g", 0.2639, 0.9055, 0], ["Li", "8h", 0.0147, 0.3496, 0.2567], ["Co", "4g", 0.2239, 0.6143, 0], ["O", "4g", 0.0444, 0.774, 0], ["O", "4g", 0.4395, 0.7192, 0], ["O", "8h", 0.1962, 0.5141, 0.2499]], "relaxed_in": "r²SCAN+U (U = 2.3 eV on Co)", "starting_structure": "a calculated one from the Materials Project"}, "values": {"is_altermagnet": false, "largest_spin_moment_within_a_sphere_μB": 2.78, "best_other_order_less_best_altermagnet_meV_per_magnetic_atom": -3.2}, "ground_state": {"method": "r²SCAN+U", "program": "dft", "energy_above_hull_meV_per_atom": 0, "magnetic_order": "antiferromagnetic"}, "notes_on_the_results": {"notes": ["In the calculated order, spins are opposed in all of the Co–Co pairs at 4.00 Å and in all at 4.75 Å. The real crystal's pattern can be another.", "It isn't an altermagnet, since an inversion takes one spin's atoms to the other's, which makes the two spins' bands the same at every k-point. Of the orders that were searched, the best altermagnet lies 3.2 meV per Co higher. That compares the best order of each sort on the structure and k-points of the search's rougher runs, and so leaves out what each gains by relaxing."]}}